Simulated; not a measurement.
{"fragment": "CF2O", "formula": "COF2", "face": "Rh(111)", "about": "Part of a network of reactions for the thermal atomic layer deposition of Rh on itself. The slab was cut from the crystal at rev-vdW-DF2's lattice (a = 3.811 Å), and is 6.6 Å thick, with its lowest 50% of atoms held. In rev-vdW-DF2's tests of this slab with Cl, CO and an adatom, a finer k-mesh than the energies' moved an energy of adsorption by up to 0.01 eV (0.6%), a wider cell (where the site was the same) by 0.04 eV (2.1%), and more held layers by 0.06 eV (3.0%), where the percentages are of those energies' mean size. The clean slab has no moment in rev-vdW-DF2, but r²SCAN+rVV10 has a magnetic state that is 3 meV an atom lower, which isn't used.", "method": "Plane-wave PAW DFT. rev-vdW-DF2 made the structures and vibrations, from starts that learned potentials proposed, and r²SCAN+rVV10, optB88-vdW and RPBE are single points on those structures. optB88-vdW is close kin to rev-vdW-DF2, so their agreement shows little, and RPBE has no dispersion, so it binds large fragments too weakly. A star marks what is adsorbed. Each fragment is alone in its cell on a clean face, where a film that grows is crowded and rough. Energies are electronic, with no zero-point energy unless they say so. The slab is Rh64, with its lowest 32 atoms held, in a cell of 1.01 nm² by 25 Å, with a dipole correction. Its k-mesh is 2×2 shifted for structures and 3×3 shifted for energies, which are extrapolated from a Gaussian smearing of 0.2 eV. Each energy had a search for lower electronic states. rev-vdW-DF2's also tested for a magnet, and the other methods have spin only where it found one. Free molecules and solids were relaxed in rev-vdW-DF2 too, in cells and meshes of their own, and each method has one cutoff for them and the slab. Atoms count as bonded within 1.22 times the sum of their covalent radii plus 0.1 Å, and hollows of different stacking aren't told apart. Wavenumbers are with the slab held still, so by the reduced mass the stretch of a bond to one of its atoms is too low, by up to about half where that atom is much the lighter.", "search": "The learned potential PET-MAD relaxed 112 starts, which were made by docking it at random sites. It then tried 64 changes to the lowest. Another learned potential relaxed 144 more starts. DFT relaxed 5 of the proposed structures.", "known_errors": ["Against 9 binding energies of H, O and small molecules on Ru, Rh and Ir, derived from measurements, the mean absolute error was 0.33 eV (29% of the mean size) in rev-vdW-DF2, 0.49 (43%) in r²SCAN+rVV10, 0.33 (29%) in optB88-vdW and 0.29 (25%) in RPBE. In rev-vdW-DF2, all of them were too strong. RPBE's error is mostly that of NH₃ and two alkanes, which it binds too weakly or not at all. In rev-vdW-DF2, 7 differences between them of over 0.2 eV (0.61 on average) were 25% off, and 100% had the right sign. So rev-vdW-DF2 missed our pass mark (0.2 eV and 25%, with differences under 50% off and 85% right in sign). Trends between faces are barely tested. No measured case had a halogen, a precursor or a large ligand, or was on Mo or a compound.", "A random 75 early fragments were searched again, about three times as hard and from another seed. In rev-vdW-DF2 that found a state over 0.1 eV lower (3% of a mean formation energy) in 6 of them, by at most 0.8 eV. The larger ones among them had had about 50 to 65 starts on PET-MAD, where later ones have 112."], "first_starts_that_became_something_else_on_PET-MAD": {"CO* + 2 F*": 2}, "adsorption_energy_eV": {"reaction": "CF2O(g) → CF2O*", "rev-vdW-DF2": -0.57, "r²SCAN+rVV10": -0.88, "optB88-vdW": -0.61, "RPBE": 0.31, "range": "1.19 eV, 201% of their mean size (0.31 eV without RPBE)", "signs": "differ, but only by RPBE's"}, "formation_energy_eV": {"reaction": "H2O(g) + CH4(g) + 2 HF(g) → CF2O* + 4 H2(g)", "rev-vdW-DF2": 2.19, "r²SCAN+rVV10": 2.12, "optB88-vdW": 2.07, "RPBE": 3.3, "range": "1.23 eV, 51% of their mean size (0.12 eV without RPBE)", "signs": "agree"}, "desorption": {"about": "Whole, by detailed balance with an ideal gas, assuming that every collision sticks with no barrier, on 15 sites a nm². It may react sooner. The adsorbate's atoms vibrate harmonically on a rigid slab, with imaginary modes and those under 50 cm⁻¹ raised to that, which understates the entropy of what is loosely bound.", "°C": [200, 300, 400], "rev-vdW-DF2_zero_point_change_on_adsorbing_eV": -0.01, "free_energy_of_adsorption_at_10_Pa_eV": {"rev-vdW-DF2": [0.7, 0.96, 1.22], "r²SCAN+rVV10": [0.39, 0.65, 0.91], "optB88-vdW": [0.66, 0.92, 1.18]}, "log10_rate_constant_per_s": {"rev-vdW-DF2": [11.4, 12.4, 13.0], "r²SCAN+rVV10": [8.1, 9.7, 10.7], "optB88-vdW": [11.0, 12.1, 12.8], "range": [3.3, 2.7, 2.3]}, "unbound_at_this_structure_or_too_weakly_bound_for_a_rate_in": ["RPBE"]}, "in_rev-vdW-DF2": {"bonded": "O to 2 Rh; C to 1 Rh", "bonds_to_the_slab_Å": {"O1–Rh(s)": [2.17, 2.17], "C2–Rh(s)": [2.04]}, "own_bonds_Å": {"O1–C2": 1.36, "C2–F3": 1.38, "C2–F4": 1.38}, "bader_charge_e": -0.64, "bader_charges_e": {"O1": -0.95, "C2": 1.55, "F3": -0.62, "F4": -0.62}, "work_function_eV": {"clean": 5.43, "with_it": 5.86}, "d_band_centre_of_the_bonded_atoms_when_clean_eV": -1.77, "largest_move_of_a_slab_atom_Å": 0.08, "wavenumbers_cm-1": "58 120 136 210 223 338 509 528 710 885 959 1018", "poses_and_their_eV_above_it_on_the_structures_mesh": [["O to 2 Rh; C to 1 Rh", 0.0], ["no bond to the slab", 0.39]], "structure_Å": "O1 0.00 0.00 1.74; C2 1.16 0.68 1.95; F3 0.92 1.81 2.70; F4 2.02 -0.08 2.71; Rh(s) 0.45 -1.29 0.05; Rh(s) -0.90 1.03 0.05; Rh(s) 1.86 1.07 0.08"}, "run_times": ["a search for a fragment's poses with the learned potential PET-MAD (68 atoms): 701 s on 16 vCPUs (Intel Xeon).", "relaxations with a learned potential, and not DFT (68 atoms): 21 s on one shared H100.", "rev-vdW-DF2 relaxation of a slab, 6 runs (64 to 68 atoms): 27 to 325 s each on 16 vCPUs (AMD EPYC, Intel Xeon).", "rev-vdW-DF2 single point on a slab, with a search for lower electronic states, 3 runs (64 to 68 atoms): 18 to 1,138 s each on 16 vCPUs (AMD EPYC, Intel Xeon).", "r²SCAN+rVV10 single point on a slab, with a search for lower electronic states, 2 runs (64 to 68 atoms): 101 to 152 s each on 16 vCPUs (AMD EPYC).", "optB88-vdW single point on a slab, with a search for lower electronic states, 2 runs (64 to 68 atoms): 40 to 156 s each on 16 vCPUs (AMD EPYC, Intel Xeon).", "RPBE single point on a slab, with a search for lower electronic states, 2 runs (64 to 68 atoms): 29 to 72 s each on 16 vCPUs (AMD EPYC, Intel Xeon).", "rev-vdW-DF2 force constants of an adsorbate by finite differences in the DFT code (68 atoms): 686 s on 16 vCPUs (Intel Xeon)."]}